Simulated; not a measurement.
{"formula": "RbPb2YF8", "space_group": "Pmmm", "property": "effective masses", "method": {"name": "r²SCAN without spin–orbit coupling or phonons, as the bare bands' conductivity masses, averaged over each edge's carriers at 300 K", "program": "The DFT code and BoltzTraP2 26.3.1", "known_error": "Without spin–orbit coupling, masses in compounds of Tl, Pb, Bi, Po or At can be far off, and in our tests on two lead chalcogenides were about four times the measured ones or more."}, "notes": ["A carrier's mass is the harmonic mean over directions.", "The distance to the next band is the least at one k-point, among the states within 0.1 eV of the edge.", "Spin–orbit coupling on its heavy atoms can change the masses markedly.", "Coordinates of k are in the reciprocal axes of the conventional cell.", "The remaining notes are on the crystal's structure and ground state.", "The gap of a halide in r²SCAN is typically 25 to 35% too narrow, by our tests.", "With spin–orbit coupling a gap in r²SCAN is usually too narrow, so it needn't be nearer the real one than the gap without."], "values": {"electron_mass_mₑ": 0.58, "electron_masses_by_direction_mₑ": {"along b": 0.56, "along c": 0.58, "along a": 0.58}, "electron_density_of_states_mass_mₑ": 0.58, "effective_density_of_conduction_states_at_300_K_per_cm3": 1.1e+19, "conduction_bottom_at": "zone-boundary point k = (0, 0.5, 0)", "distance_to_the_next_conduction_band_eV": 0.66, "hole_mass_mₑ": 2.4, "hole_masses_by_direction_mₑ": {"along b": 1.9, "along c": 2.1, "along a": 4.1}, "hole_density_of_states_mass_mₑ": 2.5, "effective_density_of_valence_states_at_300_K_per_cm3": 9.7e+19, "valence_top_at": "zone-boundary point k = (0.5, 0.5, 0.5)", "distance_to_the_next_valence_band_eV": 0.43}, "structure": {"cell": {"a": 4.085, "b": 6.031, "c": 8.227}, "sites": [["Rb", "1a", 0, 0, 0], ["Pb", "2t", 0.5, 0.5, 0.2467], ["Y", "1c", 0, 0, 0.5], ["F", "2o", 0.5, 0.2878, 0], ["F", "2p", 0.5, 0.2025, 0.5], ["F", "4u", 0, 0.2428, 0.2913]], "relaxed_in": "r²SCAN", "starting_structure": "a calculated one from the Alexandria database"}, "ground_state": {"method": "r²SCAN", "program": "dft", "energy_above_hull_meV_per_atom": 38, "magnetic_order": "none"}, "run_times": {"this_property": ["r²SCAN single point with band energies (12 atoms, 48 k-points, bands at 60 k-points): 49 s on 4 vCPUs (Intel Xeon).", "r²SCAN single point with band energies, 4 runs (12 atoms, 48 k-points): from 8 s (bands at 136 k-points) to 14 s (bands at 320 k-points) on 16 vCPUs (Intel Xeon), summing to 48 s.", "BoltzTraP2, band interpolation and Boltzmann transport (12 atoms, 3 bands, 386 irreducible k-points): 6 s on 4 vCPUs (AMD EPYC).", "Together these used 16 vCPU-minutes."]}}